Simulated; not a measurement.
{"formula": "Fr2NaCdF6", "space_group": "Fm-3m", "property": "electric field gradients and quadrupole couplings", "method": {"name": "r²SCAN", "program": "dft", "known_error": "In our tests on 74 crystals, none a known magnet or with a U, 83 quadrupole couplings lay typically 10% from the measured ones, but small ones can be far off, and in four salts with nearly degenerate d orbitals Fe's Mössbauer splittings were mostly 1.6 to 3 times too large."}, "notes": ["The gradients are for atoms at rest. Vzz is the tensor's principal value of largest size.", "The gradients are those of the magnetic state, whose order, uneven filling of the orbitals or slight distortion can give a site a gradient or an asymmetry that the structure's symmetry forbids. Where it makes a site's atoms differ, the largest is given.", "The values leave out spin–orbit coupling.", "The remaining notes are on the crystal's structure and ground state.", "Nearly all the compounds of Fr from which the hull is built are copies of like elements' compounds, so a missing competing phase is likelier than usual.", "Without a U, r²SCAN can turn an insulating oxide or halide with moments into a metal.", "r²SCAN can give a metal moments that are too large, or that the real one lacks, and can choose the wrong order."], "caution": "The crystal's structure or ground state is in some doubt; see the notes after the results.", "structure": {"cell": {"a": 9.04}, "sites": [["Fr", "8c", 0.25, 0.25, 0.25], ["Na", "4a", 0, 0, 0], ["Cd", "4b", 0.5, 0.5, 0.5], ["F", "24e", 0.2613, 0, 0]], "relaxed_in": "r²SCAN", "starting_structure": "a guess, made by putting other elements into another crystal's structure, with its cell estimated from like compounds, by learned potentials and a fit to DFT's volumes"}, "values": {"sites": {"Fr": {"Vzz_1e21_V_per_m2": 0.0}, "Na": {"Vzz_1e21_V_per_m2": 0.0}, "Cd": {"Vzz_1e21_V_per_m2": 0.0}, "F": {"Vzz_1e21_V_per_m2": 13.3, "asymmetry": 0.0, "Vzz_axis": "along ⟨100⟩ (along its bonds to Cd and Na)"}}}, "ground_state": {"method": "r²SCAN", "program": "dft", "energy_above_hull_meV_per_atom": 9, "magnetic_order": "ferromagnetic"}, "notes_on_the_results": {"notes": ["Among the atoms of F, Vzz lies along 3 different directions.", "By Löwdin's projections, F's p orbital along the axis of Vzz holds 1.77 electrons, and the two across it 1.97 each on average. These counts move charge from anions to cations, so they compare only between sites with like neighbours, and to about 0.03 electron. In our tests an imbalance of under 0.2 electron followed the gradient poorly.", "The remaining notes are on the crystal's structure and ground state.", "The Cd ions lie on a symmetry axis and, by a rough count from the net moment, may have their d level partly filled. Uniform strains that split it led to no clearly lower state, but no run started from a Jahn–Teller distortion that alternates from ion to ion. So r²SCAN could have missed a gap that needs such a distortion, or an order of the orbitals or charges."]}, "run_times": {"this_property": ["r²SCAN single point with electric field gradients, 2 runs (10 atoms, spin-polarised): 15 s (1,024 k-points) and 21 s (13×13×13 k-mesh) on 16 vCPUs (Intel Xeon).", "r²SCAN single point (10 atoms, 8×8×8 k-mesh, spin-polarised): 46 s on 4 vCPUs (Intel Xeon).", "Together these used 13 vCPU-minutes."]}}